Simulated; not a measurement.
{"material": "amorphous SiO₂/largely crystalline HfO₂ with an oxide layer of 75% Mo and 25% Tc", "family": "dipole layers between amorphous silica and largely crystalline hafnia", "design": {"dopant": "Tc", "codopant": "Mo", "share": 75}, "added_cations_1e14_per_cm2": {"Mo": 5.44, "Tc": 1.81}, "method": "Learned potentials made this structure. NEP89 quenched the two films, and PET-MAD relaxed them, and then, with every mass set to 25 u, melted the middle of the stack at 5000 K, held it at 3200 K for 4.5 ps, cooled it to 1400 K in 9 ps and then to 100 K, and relaxed it. r²SCAN at 500 eV (PAW, Γ point, dipole correction) then relaxed it for up to 12 steps, towards 0.12 eV/Å. Atoms tagged 0 stayed where the potentials put them, and those tagged 2 moved as one body. The undoped stacks' and crystalline oxides' values were calculated beforehand in the DFT code, with the same PAW files. A threshold shift is the vacuum step of a blank, which is the same stack with a layer of HfO₂, less this stack's. In trials with Tc alone, no chain of bonds joined the silica to the hafnia in 8 of 11 cells. The shift of such a cell is that of two separate faces with the oxide between them, and not of a bonded gate stack.", "check_against_measurements": "This method missed its check: for six elements, differences between mean shifts were 0.32 V off, where 0.25 was allowed and predicting no change gives 0.44. That supports a large change's direction, and not its size. The other quantities are unchecked. No measured shift was compared for Mo. No measured shift was compared for Tc.", "limits": "There is no silicon channel, gate metal or fixed charge, and the layer was put at the interface by hand. The potentials have no explicit long-range electrostatics. PET-MAD's energies favour large dipoles more than r²SCAN's do, so it probably exaggerates differences between layers. The slab's free faces can set its gap. The melt's height is fixed by an assumed volume for each oxide, which the added thickness mostly repeats.", "note": "This is one small glass. Its step scatters from glass to glass by 0.6 to 1.2 V, depending on the layer, so only the mean of many is a prediction. A state's shares are as the DFT code divides it among the atoms, and another division would give other shares.", "zero_of_the_shifts": "The blank only adds HfO₂ to HfO₂, which should shift nothing, yet its vacuum step lies 0.26 ± 0.05 V from that of the stack with no layer, for an unknown cause. So the zero of these shifts is unsure by about that much, and those from the blank were mostly more negative than the measured ones.", "left_out_of_the_mean_because": "the gap was under 0.2 eV", "r2SCAN": {"vacuum_step_hafnia_less_silica_eV": -2.545, "slab_gap_eV": 0.009, "highest_filled_state_shares": {"O": 0.98, "Si": 0.02, "Hf": 0.0, "Tc": 0.0, "Mo": 0.0}, "lowest_empty_state_shares": {"O": 0.31, "Si": 0.0, "Hf": 0.04, "Tc": 0.01, "Mo": 0.64}, "threshold_shift_V": 0.159, "largest_force_left_eV_per_angstrom": 0.28, "dopants": {"Mo": {"effective_coordination_number": 4.23, "oxygen_bond_angstrom": 1.804, "share_of_its_oxygens_on_Si": 0.08, "share_of_its_oxygens_on_Hf": 0.54}, "Tc": {"effective_coordination_number": 3.74, "oxygen_bond_angstrom": 1.765, "share_of_its_oxygens_on_Si": 0.0, "share_of_its_oxygens_on_Hf": 0.5}}, "Si_O_Si_bridges": 46, "oxygens_on_one_Si": 4, "O_O_bonds": 1}, "structure_from_the_learned_potentials": {"cell_angstrom": [10.5, 10.5, 31.0], "elements": "O Si Si Si O O O Si O O O Si Si O Si O Si Si Si O Si O O Si O O O Si Si O O O O O Si O O Si O O Si O O O O Si O O Si O O O O Si O Si O O O Si Si O O Si O O O O O O O O Hf O O Hf O O O O Hf O O Hf Hf O Hf O O O Hf O Hf O O O O O Hf O Hf O O O Hf O O Hf O O Hf Hf O O Hf O O O O Hf Hf O O O O Hf O Hf O O Hf O O O Hf O O O Hf O Hf O O Hf O O O O O O O Tc O O Mo Mo Mo O Tc O O O O Mo Mo Mo O O O O O O O O O O O", "tags": "111000111110010001101110010110011100010110000011001010110000011100100001212122111212211222111112212121112212111121222211221111222212112222221121111111111111111111111111111111111", "positions_angstrom": [[4.587, 2.494, 11.798], [4.306, 4.015, 11.317], [6.359, 7.412, 9.05], [1.159, 3.825, 5.847], [6.919, 7.622, 5.863], [6.469, 1.469, 6.084], [10.028, 4.152, 9.752], [9.044, 3.393, 10.8], [6.57, 7.013, 15.818], [8.488, 10.012, 10.498], [1.088, 6.584, 13.13], [8.874, 3.632, 6.173], [10.361, 4.846, 8.348], [3.31, 0.741, 13.339], [3.841, 4.795, 5.651], [1.033, 4.197, 7.434], [7.846, 0.888, 6.762], [7.562, 0.724, 9.9], [4.714, 9.918, 9.783], [4.77, 3.497, 5.252], [7.005, 5.608, 11.515], [0.274, 1.688, 8.48], [8.876, 5.538, 14.931], [8.081, 8.376, 6.747], [1.217, 0.791, 8.084], [8.187, 4.531, 11.547], [1.856, 8.238, 7.265], [1.208, 8.035, 12.28], [10.039, 9.551, 10.247], [8.982, 2.022, 6.466], [10.392, 9.069, 8.716], [5.575, 4.909, 11.717], [5.351, 8.421, 9.83], [7.223, 6.631, 12.77], [2.26, 1.358, 6.981], [3.602, 4.779, 7.25], [3.718, 9.927, 8.474], [0.66, 1.542, 11.75], [2.317, 4.683, 5.059], [7.995, 2.218, 10.373], [3.504, 1.286, 11.836], [7.567, 8.204, 8.306], [1.594, 2.268, 5.832], [10.159, 4.002, 5.221], [4.715, 6.122, 5.329], [6.066, 3.047, 6.135], [3.039, 4.765, 12.041], [5.974, 0.435, 10.032], [0.318, 7.854, 7.74], [0.245, 6.421, 8.514], [10.48, 8.354, 11.29], [8.157, 9.908, 6.206], [0.403, 0.31, 10.743], [4.162, 3.597, 8.192], [10.079, 2.711, 11.806], [2.637, 6.204, 12.604], [7.372, 3.883, 5.611], [3.384, 2.216, 7.794], [7.768, 0.681, 8.347], [3.17, 9.232, 7.098], [5.41, 7.195, 6.339], [4.05, 4.012, 9.726], [7.01, 6.407, 10.12], [1.89, 0.184, 13.897], [5.585, 6.609, 7.854], [2.811, 0.039, 6.205], [3.754, 10.438, 10.972], [9.612, 7.793, 6.619], [8.996, 4.578, 7.495], [4.389, 8.449, 6.407], [5.712, 3.369, 7.707], [1.596, 5.481, 15.876], [4.189, 10.431, 25.513], [9.552, 8.678, 22.053], [5.662, 10.432, 24.128], [3.143, 10.425, 21.876], [2.897, 8.688, 25.885], [8.182, 6.93, 23.933], [3.963, 6.846, 16.79], [5.681, 10.002, 16.247], [0.557, 1.536, 20.385], [8.185, 3.431, 23.935], [9.885, 6.908, 20.247], [4.189, 3.431, 25.515], [6.773, 5.184, 24.419], [6.718, 3.442, 20.366], [0.68, 5.341, 20.448], [5.656, 6.932, 24.126], [0.09, 1.681, 25.936], [0.09, 8.682, 25.938], [1.458, 10.263, 17.202], [9.576, 4.952, 21.747], [5.693, 1.61, 20.533], [7.041, 1.66, 22.244], [1.821, 5.203, 22.215], [2.936, 10.432, 23.927], [5.337, 8.68, 25.941], [1.876, 8.648, 22.287], [9.441, 3.431, 25.516], [1.9, 6.997, 20.364], [1.523, 5.186, 24.414], [1.789, 1.651, 22.24], [9.655, 10.294, 20.105], [1.642, 3.357, 20.343], [1.526, 1.683, 24.412], [0.405, 6.935, 24.123], [2.964, 2.962, 17.239], [6.776, 1.681, 24.421], [5.509, 4.487, 16.101], [9.533, 1.721, 21.78], [5.91, 5.403, 20.332], [8.54, 6.847, 21.823], [5.661, 3.432, 24.128], [4.358, 1.662, 22.102], [1.526, 8.684, 24.411], [0.41, 10.433, 24.122], [0.088, 5.183, 25.938], [5.335, 5.183, 25.941], [9.951, 10.058, 16.575], [3.119, 3.309, 21.843], [9.439, 6.932, 25.515], [8.187, 10.425, 23.935], [4.294, 5.027, 21.593], [6.981, 8.753, 22.282], [5.663, 1.265, 18.448], [8.412, 10.435, 21.83], [2.934, 3.434, 23.931], [9.444, 10.429, 25.514], [8.148, 5.184, 25.889], [8.15, 1.684, 25.89], [0.555, 8.628, 20.613], [2.894, 5.188, 25.885], [0.717, 1.242, 18.389], [6.675, 5.765, 18.373], [6.775, 8.682, 24.418], [2.93, 6.941, 23.929], [0.409, 3.434, 24.123], [2.898, 1.685, 25.884], [4.186, 6.934, 25.514], [5.338, 1.681, 25.941], [3.237, 6.884, 21.842], [1.745, 10.369, 20.435], [8.148, 8.681, 25.891], [8.258, 3.388, 21.767], [1.694, 8.26, 16.075], [6.965, 10.359, 20.427], [0.462, 8.876, 18.524], [0.677, 1.04, 13.281], [3.971, 2.789, 19.952], [9.548, 3.175, 19.6], [2.596, 7.455, 11.534], [9.259, 9.712, 18.18], [1.938, 0.407, 15.462], [4.536, 10.261, 20.352], [5.746, 8.714, 20.762], [2.968, 3.848, 18.654], [2.548, 6.827, 15.594], [8.378, 0.915, 18.078], [8.99, 2.606, 17.923], [4.436, 8.68, 22.165], [3.493, 6.58, 13.97], [1.553, 4.989, 18.581], [4.396, 4.981, 18.638], [5.615, 5.916, 16.959], [7.934, 6.858, 14.484], [5.135, 10.171, 17.825], [5.808, 8.732, 18.761], [8.91, 8.229, 14.492], [10.001, 2.934, 16.642], [1.626, 9.167, 13.345], [3.348, 10.003, 17.845], [4.669, 7.157, 20.34], [7.062, 5.228, 22.185], [8.195, 8.47, 18.023], [7.088, 7.146, 20.47], [2.148, 2.039, 11.338], [7.579, 3.434, 17.608]]}, "structure_after_r2SCAN": {"cell_angstrom": [10.5, 10.5, 31.0], "elements": "O Si Si Si O O O Si O O O Si Si O Si O Si Si Si O Si O O Si O O O Si Si O O O O O Si O O Si O O Si O O O O Si O O Si O O O O Si O Si O O O Si Si O O Si O O O O O O O O Hf O O Hf O O O O Hf O O Hf Hf O Hf O O O Hf O Hf O O O O O Hf O Hf O O O Hf O O Hf O O Hf Hf O O Hf O O O O Hf Hf O O O O Hf O Hf O O Hf O O O Hf O O O Hf O Hf O O Hf O O O O O O O Tc O O Mo Mo Mo O Tc O O O O Mo Mo Mo O O O O O O O O O O O", "tags": "111000111110010001101110010110011100010110000011001010110000011100100001212122111212211222111112212121112212111121222211221111222212112222221121111111111111111111111111111111111", "positions_angstrom": [[4.507, 2.34, 11.901], [4.271, 3.845, 11.34], [6.359, 7.401, 9.054], [1.159, 3.825, 5.847], [6.919, 7.622, 5.863], [6.469, 1.469, 6.084], [10.054, 4.107, 9.749], [9.078, 3.326, 10.794], [6.646, 5.882, 15.998], [8.432, 9.922, 10.479], [0.897, 6.309, 12.949], [8.874, 3.632, 6.173], [10.361, 4.846, 8.348], [3.185, 0.48, 13.422], [3.841, 4.795, 5.651], [1.033, 4.197, 7.434], [7.846, 0.888, 6.762], [7.549, 0.675, 9.896], [4.702, 9.9, 9.788], [4.77, 3.497, 5.252], [6.953, 5.495, 11.513], [0.379, 1.757, 8.572], [8.9, 4.818, 14.575], [8.081, 8.376, 6.747], [1.217, 0.791, 8.084], [8.178, 4.472, 11.483], [1.856, 8.238, 7.265], [1.101, 7.818, 12.243], [9.993, 9.469, 10.254], [8.982, 2.022, 6.466], [10.392, 9.069, 8.716], [5.552, 4.733, 11.728], [5.352, 8.412, 9.822], [7.153, 6.4, 12.87], [2.26, 1.358, 6.981], [3.602, 4.779, 7.25], [3.718, 9.927, 8.474], [0.59, 1.416, 11.876], [2.317, 4.683, 5.059], [8.029, 2.143, 10.396], [3.432, 1.113, 11.951], [7.567, 8.204, 8.306], [1.594, 2.268, 5.832], [10.159, 4.002, 5.221], [4.715, 6.122, 5.329], [6.066, 3.047, 6.135], [2.964, 4.57, 11.998], [5.95, 0.43, 10.024], [0.318, 7.854, 7.74], [0.245, 6.421, 8.514], [10.426, 8.197, 11.211], [8.157, 9.908, 6.206], [0.321, 0.204, 10.852], [4.162, 3.597, 8.192], [10.074, 2.647, 11.856], [2.479, 5.962, 12.597], [7.372, 3.883, 5.611], [3.384, 2.216, 7.794], [7.768, 0.681, 8.347], [3.17, 9.232, 7.098], [5.41, 7.195, 6.339], [4.056, 3.897, 9.749], [6.933, 6.386, 10.17], [1.759, -0.1, 13.977], [5.585, 6.609, 7.854], [2.811, 0.039, 6.205], [3.755, 10.332, 11.021], [9.612, 7.793, 6.619], [8.996, 4.578, 7.495], [4.389, 8.449, 6.407], [5.712, 3.369, 7.707], [1.492, 4.89, 15.948], [4.251, 9.246, 25.728], [9.636, 7.515, 22.23], [5.723, 9.247, 24.344], [3.228, 9.233, 22.078], [2.958, 7.504, 26.101], [8.243, 5.746, 24.149], [4.027, 5.77, 16.946], [5.581, 8.815, 16.457], [0.629, 0.393, 20.686], [8.246, 2.246, 24.15], [9.909, 5.728, 20.436], [4.251, 2.247, 25.731], [6.835, 4.0, 24.635], [6.801, 2.278, 20.564], [0.651, 4.109, 20.666], [5.718, 5.748, 24.341], [0.152, 0.496, 26.152], [0.151, 7.498, 26.154], [1.446, 9.501, 17.263], [9.617, 3.859, 22.089], [5.779, 0.416, 20.735], [7.101, 0.498, 22.462], [1.847, 4.023, 22.44], [2.998, 9.248, 24.143], [5.399, 7.496, 26.156], [1.908, 7.455, 22.479], [9.503, 2.246, 25.732], [1.911, 5.79, 20.537], [1.584, 4.001, 24.629], [1.852, 0.487, 22.489], [9.753, 9.184, 20.387], [1.779, 2.193, 20.588], [1.588, 0.499, 24.628], [0.467, 5.75, 24.338], [3.076, 1.798, 17.456], [6.838, 0.497, 24.636], [5.572, 3.383, 16.326], [9.575, 0.595, 22.023], [5.938, 4.229, 20.544], [8.58, 5.729, 22.033], [5.723, 2.248, 24.344], [4.431, 0.487, 22.328], [1.587, 7.499, 24.627], [0.472, 9.249, 24.338], [0.149, 3.998, 26.154], [5.396, 3.998, 26.157], [10.004, 9.287, 16.792], [3.223, 2.128, 22.068], [9.501, 5.748, 25.731], [8.249, 9.241, 24.151], [4.343, 3.839, 21.837], [7.074, 7.55, 22.508], [5.788, 0.086, 18.647], [8.454, 9.266, 22.037], [2.996, 2.249, 24.147], [9.506, 9.245, 25.73], [8.209, 4.0, 26.105], [8.212, 0.499, 26.106], [0.608, 7.458, 20.724], [2.956, 4.003, 26.1], [0.755, 0.313, 18.696], [6.71, 4.633, 18.575], [6.836, 7.498, 24.634], [2.991, 5.757, 24.145], [0.47, 2.25, 24.339], [2.959, 0.5, 26.1], [4.248, 5.749, 25.729], [5.399, 0.497, 26.157], [3.23, 5.708, 22.029], [1.811, 9.226, 20.674], [8.209, 7.497, 26.107], [8.334, 2.26, 21.957], [1.903, 7.608, 16.228], [7.037, 9.169, 20.639], [0.525, 7.947, 18.663], [0.599, 0.879, 13.408], [4.082, 1.634, 20.16], [9.709, 2.328, 19.962], [2.581, 7.294, 11.638], [9.31, 8.813, 18.418], [1.825, -0.15, 15.565], [4.596, 9.125, 20.564], [5.793, 7.497, 20.948], [3.043, 2.68, 18.877], [2.625, 6.101, 15.78], [8.571, 0.041, 18.501], [9.275, 1.72, 18.174], [4.462, 7.493, 22.369], [3.275, 6.129, 14.048], [1.6, 3.768, 18.787], [4.427, 3.865, 18.834], [5.679, 4.825, 17.156], [7.914, 6.17, 14.568], [5.096, 9.046, 18.055], [5.711, 7.565, 18.962], [8.905, 7.487, 14.889], [10.423, 2.124, 17.03], [1.416, 8.933, 13.351], [3.308, 9.149, 18.055], [4.687, 5.94, 20.586], [7.091, 4.056, 22.406], [8.152, 7.676, 18.155], [7.114, 5.963, 20.681], [2.087, 1.881, 11.477], [7.857, 2.488, 17.768]]}, "run_times": ["melt and quench of 2 cells with the learned potential PET-MAD, 64 runs (177 atoms): 2,484 to 8,202 s each on 4 vCPUs (AMD EPYC, Intel Xeon).", "r²SCAN relaxation, 128 runs (177 atoms): 149 to 1,150 s each on 16 vCPUs (AMD EPYC, Intel Xeon).", "HSE06 single point, 4 runs (177 atoms): 838 to 1,922 s each on 16 vCPUs (AMD EPYC, Intel Xeon)."]}